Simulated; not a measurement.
{"formula": "Ba6Ge5N2", "space_group": "Pmmn", "property": "surface energy and work function", "of": {"face": "(0 0 1)", "termination": "2 Ba, with Ge at 0.53 Å beneath it as cut"}, "method": {"name": "r²SCAN on a slab", "program": "dft", "known_error": "In our r²SCAN tests, work functions were 0.2 eV too low on average and up to 0.7 (37 faces of 16 crystals), and five elements' mean surface energies within 21% of measurement; compounds' are untested."}, "notes": ["The surface stress is rough: in our test on one face of a metal, it went from 0.8 to 1.9 N/m with the mesh and the thickness.", "The cut breaks 17.7 Ba–Ge (3.34 to 3.69 Å) bonds per nm², for the two new faces together.", "The slab is bare and stoichiometric. A learned potential (PET-OMat) chose its cut and starting positions, from which r²SCAN relaxed it. A reconstruction may have been missed, and no other thickness was tried."], "values": {"surface_energy_J_per_m2": 0.61, "work_function_eV": 1.56, "tensile_surface_stress_averaged_over_directions_N_per_m": 0.8, "outer_atoms_move_out_from_slab_middle_A": {"Ba": -0.25}}, "structure": {"origin_choice": 2, "cell": {"a": 4.184, "b": 18.941, "c": 9.666}, "sites": [["Ba", "2a", 0.25, 0.25, 0.2453], ["Ba", "2b", 0.25, 0.75, 0.1556], ["Ba", "4e", 0.25, 0.0669, 0.8872], ["Ba", "4e", 0.25, 0.6105, 0.4645], ["Ge", "2a", 0.25, 0.25, 0.5907], ["Ge", "4e", 0.25, 0.0575, 0.2597], ["Ge", "4e", 0.25, 0.6175, 0.8464], ["N", "4e", 0.25, 0.17, 0.7082]], "relaxed_in": "r²SCAN", "starting_structure": "a calculated one from the Materials Project", "slab": {"atoms": 52, "thickness_A": 19.3, "surface_cell": {"a": 4.18, "b": 18.94, "gamma": 90.0}}}, "ground_state": {"method": "r²SCAN", "program": "dft", "energy_above_hull_meV_per_atom": 0, "magnetic_order": "none"}, "notes_on_the_results": {"notes": ["Another cut of this face gives 0.6 J/m²."]}, "run_times": {"this_property": ["The learned potential PET-OMat, first guess at the structure, which DFT may not use (26 atoms): 10 s on 4 vCPUs (AMD EPYC).", "The learned potential PET-OMat, screening and relaxations of candidate slabs, 3 runs (at most 112 atoms): from 43 s (1 face) to 6.0 min (13 faces) on 16 vCPUs, summing to 9.0 min.", "r²SCAN relaxation in a fixed cell, 6 runs (cell with vacuum): from 43 s (26 atoms, 36 k-points, 6 steps) to 3.3 min (52 atoms, 18 k-points, 7 steps) on 16 vCPUs (AMD EPYC), summing to 11 min.", "r²SCAN single point, 9 runs: from 34 s (26 atoms, 78 k-points, cell with vacuum) to 2.5 min (52 atoms, 39 k-points, cell with vacuum) on 16 vCPUs (AMD EPYC), summing to 11 min.", "Together these used 8.3 vCPU-hours.", "These runs were for 6 cuts of its faces together."]}}